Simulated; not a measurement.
{"material": "amorphous SiO₂/largely crystalline HfO₂ with an oxide layer of 75% Na and 25% Li", "family": "dipole layers between amorphous silica and largely crystalline hafnia", "design": {"dopant": "Li", "codopant": "Na", "share": 75}, "added_cations_1e14_per_cm2": {"Li": 1.81, "Na": 5.44}, "method": "Learned potentials made this structure. NEP89 quenched the two films, and PET-MAD relaxed them, and then, with every mass set to 25 u, melted the middle of the stack at 5000 K, held it at 3200 K for 4.5 ps, cooled it to 1400 K in 9 ps and then to 100 K, and relaxed it. r²SCAN at 500 eV (PAW, Γ point, dipole correction) then relaxed it for up to 12 steps, towards 0.12 eV/Å. Atoms tagged 0 stayed where the potentials put them, and those tagged 2 moved as one body. The undoped stacks' and crystalline oxides' values were calculated beforehand in the DFT code, with the same PAW files. A threshold shift is the vacuum step of a blank, which is the same stack with a layer of HfO₂, less this stack's.", "check_against_measurements": "This method missed its check: for six elements, differences between mean shifts were 0.32 V off, where 0.25 was allowed and predicting no change gives 0.44. That supports a large change's direction, and not its size. The other quantities are unchecked. No measured shift was compared for Li. No measured shift was compared for Na.", "limits": "There is no silicon channel, gate metal or fixed charge, and the layer was put at the interface by hand. The potentials have no explicit long-range electrostatics. PET-MAD's energies favour large dipoles more than r²SCAN's do, so it probably exaggerates differences between layers. The slab's free faces can set its gap. The melt's height is fixed by an assumed volume for each oxide, which the added thickness mostly repeats.", "note": "This is one small glass. Its step scatters from glass to glass by 0.6 to 1.2 V, depending on the layer, so only the mean of many is a prediction. A state's shares are as the DFT code divides it among the atoms, and another division would give other shares.", "zero_of_the_shifts": "The blank only adds HfO₂ to HfO₂, which should shift nothing, yet its vacuum step lies 0.26 ± 0.05 V from that of the stack with no layer, for an unknown cause. So the zero of these shifts is unsure by about that much, and those from the blank were mostly more negative than the measured ones.", "threshold_shift_of_all_cells_V": {"mean": -1.454, "standard_error": 0.088, "cells": 125, "mean_from_the_stack_with_no_layer": -1.189}, "r2SCAN": {"vacuum_step_hafnia_less_silica_eV": -0.465, "slab_gap_eV": 4.107, "highest_filled_state_shares": {"O": 0.95, "Si": 0.0, "Hf": 0.05, "Na": 0.01, "Li": 0.0}, "lowest_empty_state_shares": {"O": 0.44, "Si": 0.0, "Hf": 0.54, "Na": 0.02, "Li": 0.0}, "threshold_shift_V": -0.625, "largest_force_left_eV_per_angstrom": 0.082, "dopants": {"Li": {"effective_coordination_number": 3.38, "oxygen_bond_angstrom": 1.897, "share_of_its_oxygens_on_Si": 0.62, "share_of_its_oxygens_on_Hf": 0.5}, "Na": {"effective_coordination_number": 3.54, "oxygen_bond_angstrom": 2.352, "share_of_its_oxygens_on_Si": 0.67, "share_of_its_oxygens_on_Hf": 0.57}}, "Si_O_Si_bridges": 44, "oxygens_on_one_Si": 8, "O_O_bonds": 0}, "structure_from_the_learned_potentials": {"cell_angstrom": [10.5, 10.5, 28.0], "elements": "O O O Si O O Si Si O O O O O O Si O O Si Si O O O Si O O Si Si Si Si O O O Si Si O O O O O O O O O Si O Si O O O O O O Si Si Si O Si O Si O Si O O Si O Si Si O O O O O O O Hf Hf O O O Hf O O O Hf O Hf Hf O O O O Hf O Hf O O Hf O Hf O Hf O O Hf O Hf O O O O O O Hf O O O O Hf Hf Hf O O O O O Hf O Hf O O O Hf Hf Hf O O Hf O Hf O O O O O O Na O O Na Na Li O Na Na Li Na", "tags": "010101000100110001111001111100000010100001110011001100111000000011110011212111122111122221111111211112222122122221112211222111121211211221221121111111111111", "positions_angstrom": [[1.491, 1.993, 8.906], [2.326, 3.876, 10.696], [9.067, 2.102, 5.401], [4.893, 8.895, 11.751], [9.126, 8.83, 7.558], [2.777, 5.892, 12.247], [10.117, 4.784, 8.282], [3.852, 3.66, 6.57], [1.049, 8.034, 7.625], [5.114, 8.145, 10.322], [8.272, 7.332, 5.558], [5.706, 0.946, 8.127], [7.495, 2.179, 9.803], [0.392, 10.096, 9.17], [5.2, 6.271, 7.184], [8.322, 10.027, 5.363], [3.523, 3.583, 8.13], [0.788, 0.95, 9.961], [2.081, 4.411, 12.236], [0.458, 4.525, 12.363], [9.146, 8.994, 12.092], [2.605, 4.09, 5.657], [10.39, 8.672, 8.561], [1.876, 0.629, 11.187], [9.167, 6.306, 11.816], [8.489, 2.143, 11.093], [6.54, 8.662, 14.253], [9.705, 4.822, 11.396], [1.323, 4.971, 6.032], [8.034, 4.657, 5.754], [4.728, 7.453, 6.178], [4.507, 6.543, 8.632], [7.152, 0.854, 8.879], [3.943, 8.838, 6.474], [2.567, 7.61, 10.142], [4.949, 4.838, 6.48], [10.161, 4.801, 9.856], [9.481, 3.463, 7.578], [6.614, 1.457, 5.682], [8.233, 0.871, 7.66], [0.058, 4.29, 5.292], [7.297, 10.054, 9.761], [6.256, 8.786, 12.604], [3.893, 7.87, 9.269], [1.112, 4.947, 7.66], [1.286, 8.006, 6.012], [10.023, 1.681, 10.646], [3.856, 1.991, 10.205], [4.82, 10.1, 6.047], [6.773, 6.34, 7.445], [8.569, 3.719, 11.634], [9.942, 7.761, 9.827], [9.26, 3.594, 5.961], [5.319, 1.043, 6.537], [2.787, 2.922, 9.424], [3.573, 8.271, 12.486], [3.464, 1.058, 11.48], [9.29, 6.03, 7.643], [9.034, 8.709, 5.934], [0.013, 8.662, 5.284], [8.076, 6.075, 6.561], [2.578, 8.879, 5.624], [1.52, 6.485, 5.535], [8.101, 0.973, 6.037], [5.388, 7.654, 14.82], [2.429, 7.381, 11.749], [9.891, 7.786, 11.489], [0.91, 7.715, 12.117], [3.565, 8.89, 8.053], [4.25, 2.17, 6.141], [4.539, 10.372, 11.299], [7.842, 7.868, 14.791], [6.65, 5.463, 22.009], [3.349, 3.478, 16.646], [3.938, 5.7, 22.109], [4.346, 9.048, 18.461], [2.308, 1.022, 15.458], [5.816, 9.054, 17.018], [10.349, 6.034, 16.739], [4.055, 1.797, 22.149], [7.962, 0.348, 22.151], [7.534, 2.246, 16.647], [10.376, 7.39, 18.94], [9.271, 9.063, 18.448], [2.541, 6.072, 16.592], [6.72, 7.39, 21.323], [1.156, 3.656, 20.54], [5.016, 7.413, 22.542], [10.236, 3.58, 22.128], [7.989, 1.423, 19.82], [0.112, 1.878, 16.927], [3.578, 2.44, 14.824], [0.101, 8.967, 16.658], [1.327, 0.238, 17.012], [8.606, 3.868, 18.542], [2.561, 3.802, 13.643], [9.312, 9.17, 21.944], [4.973, 7.13, 18.275], [3.716, 5.42, 18.114], [8.066, 7.546, 17.634], [9.025, 1.985, 18.082], [7.778, 8.148, 22.716], [8.065, 6.273, 20.178], [8.928, 5.2, 21.703], [5.445, 2.047, 20.716], [3.92, 2.27, 18.189], [2.469, 2.207, 21.067], [4.648, 5.487, 20.294], [2.457, 1.012, 18.542], [2.084, 5.113, 21.546], [2.733, 0.089, 22.308], [8.237, 9.104, 20.234], [6.14, 3.969, 20.561], [2.683, 9.019, 17.302], [3.066, 9.489, 20.036], [2.642, 3.839, 19.018], [10.011, 6.86, 22.189], [3.928, 9.027, 21.778], [6.284, 7.064, 16.598], [6.466, 0.391, 16.665], [4.385, 3.747, 22.624], [5.246, 0.108, 22.269], [7.773, 3.387, 21.607], [4.896, 1.643, 16.438], [2.337, 6.709, 19.094], [9.032, 5.791, 18.231], [5.494, 3.723, 18.507], [9.139, 1.892, 21.486], [5.486, 3.367, 14.611], [10.46, 0.442, 22.096], [7.563, 5.307, 16.432], [6.2, 3.784, 16.4], [6.582, 0.207, 20.643], [1.345, 7.377, 17.412], [8.248, 0.025, 17.55], [2.631, 7.44, 22.004], [1.442, 0.311, 20.575], [6.552, 10.231, 14.737], [1.048, 6.918, 20.797], [5.553, 8.861, 20.376], [0.002, 2.076, 19.943], [10.338, 5.183, 20.077], [0.59, 8.886, 20.912], [5.363, 0.446, 18.668], [0.224, 10.354, 18.867], [6.183, 1.57, 13.296], [5.044, 5.467, 16.472], [3.787, 1.573, 12.953], [3.787, 5.977, 14.614], [9.962, 0.26, 13.12], [7.707, 9.981, 11.556], [8.054, 1.216, 12.287], [8.309, 5.727, 14.16], [7.376, 7.95, 9.284], [9.296, 7.775, 15.89], [1.113, 4.037, 16.501]]}, "structure_after_r2SCAN": {"cell_angstrom": [10.5, 10.5, 28.0], "elements": "O O O Si O O Si Si O O O O O O Si O O Si Si O O O Si O O Si Si Si Si O O O Si Si O O O O O O O O O Si O Si O O O O O O Si Si Si O Si O Si O Si O O Si O Si Si O O O O O O O Hf Hf O O O Hf O O O Hf O Hf Hf O O O O Hf O Hf O O Hf O Hf O Hf O O Hf O Hf O O O O O O Hf O O O O Hf Hf Hf O O O O O Hf O Hf O O O Hf Hf Hf O O Hf O Hf O O O O O O Na O O Na Na Li O Na Na Li Na", "tags": "010101000100110001111001111100000010100001110011001100111000000011110011212111122111122221111111211112222122122221112211222111121211211221221121111111111111", "positions_angstrom": [[1.491, 1.993, 8.906], [2.192, 4.004, 10.577], [9.067, 2.102, 5.401], [4.779, 8.97, 11.66], [9.126, 8.83, 7.558], [2.725, 5.952, 12.195], [10.117, 4.784, 8.282], [3.852, 3.66, 6.57], [1.049, 8.034, 7.625], [5.04, 8.142, 10.296], [8.272, 7.332, 5.558], [5.706, 0.946, 8.127], [7.473, 2.192, 9.787], [0.376, 10.11, 9.139], [5.2, 6.271, 7.184], [8.322, 10.027, 5.363], [3.523, 3.583, 8.13], [0.75, 0.96, 9.943], [1.974, 4.495, 12.126], [0.369, 4.672, 12.317], [9.072, 9.034, 12.112], [2.605, 4.09, 5.657], [10.39, 8.672, 8.561], [1.84, 0.625, 11.135], [9.012, 6.36, 11.756], [8.456, 2.156, 11.088], [6.22, 8.71, 14.173], [9.594, 4.884, 11.374], [1.323, 4.971, 6.032], [8.034, 4.657, 5.754], [4.728, 7.453, 6.178], [4.507, 6.543, 8.632], [7.152, 0.854, 8.879], [3.943, 8.838, 6.474], [2.48, 7.583, 10.073], [4.949, 4.838, 6.48], [10.076, 4.826, 9.846], [9.481, 3.463, 7.578], [6.614, 1.457, 5.682], [8.233, 0.871, 7.66], [0.058, 4.29, 5.292], [7.294, 10.059, 9.763], [6.119, 8.824, 12.52], [3.837, 7.847, 9.251], [1.112, 4.947, 7.66], [1.286, 8.006, 6.012], [9.982, 1.702, 10.614], [3.803, 2.132, 10.278], [4.82, 10.1, 6.047], [6.773, 6.34, 7.445], [8.506, 3.738, 11.623], [9.899, 7.792, 9.826], [9.26, 3.594, 5.961], [5.319, 1.043, 6.537], [2.736, 2.975, 9.414], [3.416, 8.422, 12.372], [3.406, 1.072, 11.444], [9.29, 6.03, 7.643], [9.034, 8.709, 5.934], [0.013, 8.662, 5.284], [8.076, 6.075, 6.561], [2.578, 8.879, 5.624], [1.52, 6.485, 5.535], [8.101, 0.973, 6.037], [5.025, 7.711, 14.663], [2.334, 7.433, 11.691], [9.799, 7.821, 11.484], [0.815, 7.71, 12.085], [3.565, 8.89, 8.053], [4.25, 2.17, 6.141], [4.5, 10.434, 11.124], [7.481, 7.894, 14.732], [6.193, 5.51, 21.826], [2.925, 3.504, 16.494], [3.481, 5.747, 21.926], [3.899, 9.094, 18.298], [1.872, 1.039, 15.254], [5.359, 9.095, 16.853], [9.914, 6.08, 16.553], [3.598, 1.845, 21.965], [7.505, 0.396, 21.968], [7.134, 2.247, 16.479], [9.954, 7.426, 18.756], [8.847, 9.092, 18.294], [2.131, 6.118, 16.39], [6.263, 7.438, 21.139], [0.699, 3.703, 20.356], [4.56, 7.46, 22.359], [9.779, 3.628, 21.945], [7.54, 1.467, 19.642], [-0.32, 1.904, 16.706], [3.279, 2.403, 14.734], [-0.33, 9.017, 16.483], [0.906, 0.266, 16.827], [8.159, 3.884, 18.342], [2.417, 3.778, 13.472], [8.856, 9.218, 21.761], [4.521, 7.182, 18.12], [3.279, 5.463, 17.938], [7.633, 7.592, 17.502], [8.63, 1.987, 17.918], [7.322, 8.196, 22.532], [7.608, 6.32, 19.995], [8.471, 5.247, 21.519], [4.988, 2.094, 20.532], [3.479, 2.319, 18.053], [2.012, 2.254, 20.884], [4.191, 5.534, 20.111], [2.027, 1.046, 18.353], [1.627, 5.16, 21.363], [2.276, 0.136, 22.125], [7.78, 9.151, 20.05], [5.683, 4.016, 20.377], [2.247, 9.06, 17.123], [2.599, 9.528, 19.857], [2.203, 3.884, 18.848], [9.554, 6.907, 22.005], [3.471, 9.074, 21.595], [5.86, 7.123, 16.467], [6.053, 0.423, 16.543], [3.928, 3.795, 22.44], [4.789, 0.155, 22.085], [7.316, 3.434, 21.424], [4.464, 1.642, 16.323], [1.895, 6.747, 18.903], [8.603, 5.822, 18.059], [5.066, 3.759, 18.356], [8.682, 1.939, 21.302], [5.181, 3.407, 14.538], [10.003, 0.49, 21.913], [7.188, 5.37, 16.291], [5.871, 3.842, 16.317], [6.125, 0.254, 20.46], [0.93, 7.409, 17.222], [7.825, 0.048, 17.4], [2.174, 7.488, 21.821], [0.985, 0.358, 20.392], [6.202, 10.282, 14.625], [0.591, 6.965, 20.614], [5.096, 8.909, 20.192], [-0.45, 2.132, 19.757], [9.881, 5.22, 19.876], [0.133, 8.934, 20.728], [4.935, 0.479, 18.525], [-0.239, 10.444, 18.673], [6.078, 1.715, 13.267], [4.665, 5.499, 16.351], [3.697, 1.47, 12.949], [3.475, 5.938, 14.505], [9.788, 0.259, 13.342], [7.623, 10.014, 11.591], [7.993, 1.253, 12.291], [7.989, 5.771, 14.112], [7.34, 7.934, 9.365], [8.919, 7.773, 15.789], [0.702, 4.08, 16.232]]}, "run_times": ["melt and quench of 2 cells with the learned potential PET-MAD, 64 runs (156 atoms): 2,071 to 7,393 s each on 4 vCPUs (AMD EPYC, Intel Xeon).", "r²SCAN relaxation, 126 runs (156 atoms): 105 to 1,042 s each on 16 vCPUs (AMD EPYC, Intel Xeon).", "HSE06 single point, 4 runs (156 atoms): 309 to 415 s each on 16 vCPUs (AMD EPYC)."]}